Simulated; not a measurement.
{"material": "amorphous Be₀.₉Lu₀.₁O₀.₆₄N₀.₂₇ on GaN", "family": "amorphous insulators on GaN and silicon carbide", "design": {"channel": "GaN", "host": "Be", "guest": "Lu", "share": 0.1, "nitrogen": 0.3}, "what": "one periodic stack of amorphous Be₀.₉Lu₀.₁O₀.₆₄N₀.₂₇ and GaN(0001), with two interfaces", "formula": "Be72Ga120Lu8H18N144O57", "method": "Quenched from the melt with the learned potential PET-MAD, and partly relaxed in r²SCAN with the channel's inner planes held. The barriers use this stack's line-up, HSE06 edges for the channel, and dielectric-dependent PBE0 edges for the vibrating glass. The channel is two mirrored halves, whose backs are capped with hydrogen and face each other across a gap.", "check_against_measurements": {"summary": "Barriers for holes were compared with 18 photoemission values from three groups, mostly of simple oxides on GaN. A change of insulator within one group's values was 0.63 eV off, against 1.03 eV for predicting no change, but among the metal oxides alone it was hardly better than predicting no change. Barriers for electrons failed the same check (1.6 eV off, no better than no change), and oxynitrides, the interface's own dipole and the other properties are unchecked.", "properties": {"barrier for holes": {"bar": "missed, with an error in a change of 0.63 eV, where 0.5 was allowed and predicting no change gives 1.03", "least_change_taken_as_resolved": "0.65 eV"}}, "failed": {"barrier for electrons": "an error in a change of 1.63 eV, against a bar of 0.50 and 1.60 for predicting no change"}}, "known_limit": "Against 12 measured cases on GaN and SiC, ten of this method's conduction edges were within about 0.8 eV, as often high as low. MgO's was about 3 eV too low, and that of an oxide of Al and Ti 1.5 eV too high. So a change in the barrier for electrons between insulators was no better than predicting none.", "caveats": ["By our own rule, a cell is partly crystallised if its cations' strongest Bragg peak is over half a perfect crystal's. Glassy ones have 0.15 to 0.4 of it, and some lie between.", "The hybrid's gaps of these glasses can miss those of real films by about 2 eV either way. Silica's is 9.9 eV against a measured 8.9 (Afanas'ev and Stesmans, 2000), and MgO's barriers on GaN are 2.3 eV for holes and 0.1 for electrons, against a measured 1.2 and 2.8 (Supardan and colleagues, 2019)."], "quench_ps": 14.7, "partly_crystallised": false, "strongest_bragg_peak_of_the_cations": 0.127, "barriers_ev": {"electrons": 1.819, "holes": 0.759}, "r2scan_gap_at_one_k_point_ev": 2.088, "largest_force_left_ev_angstrom": 0.113, "structure_from_learned_potential": {"lattice_angstrom": [[9.567, 5.524, 0.0], [-9.567, 5.524, 0.0], [0.0, 0.0, 44.19]], "sites_fractional": [["Ga", 0.9971, 0.5035, 0.635], ["Ga", 0.1601, 0.8323, 0.6348], ["Ga", 0.9979, 0.0054, 0.6363], ["Ga", 0.16, 0.3353, 0.637], ["Ga", 0.3275, 0.6666, 0.6347], ["Ga", 0.3258, 0.1619, 0.6348], ["Ga", 0.5013, 0.4987, 0.6361], ["Ga", 0.6678, 0.8357, 0.6342], ["Ga", 0.5024, 0.0054, 0.6339], ["Ga", 0.6695, 0.3373, 0.6341], ["Ga", 0.8281, 0.6682, 0.6357], ["Ga", 0.831, 0.1684, 0.6327], ["N", 0.1642, 0.6681, 0.6197], ["N", 0.3306, 0.9975, 0.6207], ["N", 0.1651, 0.1725, 0.6209], ["N", 0.3323, 0.4998, 0.6228], ["N", 0.4982, 0.8337, 0.622], ["N", 0.495, 0.3294, 0.6212], ["N", 0.6618, 0.6669, 0.6203], ["N", 0.8314, 0.0007, 0.6195], ["N", 0.6664, 0.1692, 0.6187], ["N", 0.8335, 0.5052, 0.6193], ["N", 0.9956, 0.8373, 0.6204], ["N", 0.9985, 0.3376, 0.6204], ["Ga", 0.1659, 0.6668, 0.5759], ["Ga", 0.3326, 0.9994, 0.5762], ["Ga", 0.166, 0.1674, 0.5766], ["Ga", 0.3332, 0.4993, 0.5771], ["Ga", 0.5, 0.8334, 0.5765], ["Ga", 0.4993, 0.3326, 0.5766], ["Ga", 0.6666, 0.6665, 0.5762], ["Ga", 0.8338, 0.9998, 0.5758], ["Ga", 0.667, 0.1674, 0.5754], ["Ga", 0.8338, 0.501, 0.5759], ["Ga", 0.999, 0.8338, 0.5766], ["Ga", 0.0004, 0.3344, 0.5762], ["N", 0.0, 0.5, 0.5617], ["N", 0.1667, 0.8333, 0.5617], ["N", 0.0, 0.0, 0.5617], ["N", 0.1667, 0.3333, 0.5617], ["N", 0.3333, 0.6667, 0.5617], ["N", 0.3333, 0.1667, 0.5617], ["N", 0.5, 0.5, 0.5617], ["N", 0.6667, 0.8333, 0.5617], ["N", 0.5, 0.0, 0.5617], ["N", 0.6667, 0.3333, 0.5617], ["N", 0.8333, 0.6667, 0.5617], ["N", 0.8333, 0.1667, 0.5617], ["Ga", 0.0, 0.5, 0.5174], ["Ga", 0.1667, 0.8333, 0.5174], ["Ga", 0.0, 0.0, 0.5174], ["Ga", 0.1667, 0.3333, 0.5174], ["Ga", 0.3333, 0.6667, 0.5174], ["Ga", 0.3333, 0.1667, 0.5174], ["Ga", 0.5, 0.5, 0.5174], ["Ga", 0.6667, 0.8333, 0.5174], ["Ga", 0.5, 0.0, 0.5174], ["Ga", 0.6667, 0.3333, 0.5174], ["Ga", 0.8333, 0.6667, 0.5174], ["Ga", 0.8333, 0.1667, 0.5174], ["N", 0.1667, 0.6667, 0.5029], ["N", 0.3333, 1.0, 0.5029], ["N", 0.1667, 0.1667, 0.5029], ["N", 0.3333, 0.5, 0.5029], ["N", 0.5, 0.8333, 0.5029], ["N", 0.5, 0.3333, 0.5029], ["N", 0.6667, 0.6667, 0.5029], ["N", 0.8333, 1.0, 0.5029], ["N", 0.6667, 0.1667, 0.5029], ["N", 0.8333, 0.5, 0.5029], ["N", 0.0, 0.8333, 0.5029], ["N", 1.0, 0.3333, 0.5029], ["Ga", 0.1667, 0.6667, 0.4586], ["Ga", 0.3333, 1.0, 0.4586], ["Ga", 0.1667, 0.1667, 0.4586], ["Ga", 0.3333, 0.5, 0.4586], ["Ga", 0.5, 0.8333, 0.4586], ["Ga", 0.5, 0.3333, 0.4586], ["Ga", 0.6667, 0.6667, 0.4586], ["Ga", 0.8333, 1.0, 0.4586], ["Ga", 0.6667, 0.1667, 0.4586], ["Ga", 0.8333, 0.5, 0.4586], ["Ga", 0.0, 0.8333, 0.4586], ["Ga", 1.0, 0.3333, 0.4586], ["N", 0.0, 0.5, 0.4441], ["N", 0.1667, 0.8333, 0.4441], ["N", 0.0, 0.0, 0.4441], ["N", 0.1667, 0.3333, 0.4441], ["N", 0.3333, 0.6667, 0.4441], ["N", 0.3333, 0.1667, 0.4441], ["N", 0.5, 0.5, 0.4441], ["N", 0.6667, 0.8333, 0.4441], ["N", 0.5, 0.0, 0.4441], ["N", 0.6667, 0.3333, 0.4441], ["N", 0.8333, 0.6667, 0.4441], ["N", 0.8333, 0.1667, 0.4441], ["Ga", 0.0, 0.5, 0.3998], ["Ga", 0.1667, 0.8333, 0.3998], ["Ga", 0.0, 0.0, 0.3998], ["Ga", 0.1667, 0.3333, 0.3998], ["Ga", 0.3333, 0.6667, 0.3998], ["Ga", 0.3333, 0.1667, 0.3998], ["Ga", 0.5, 0.5, 0.3998], ["Ga", 0.6667, 0.8333, 0.3998], ["Ga", 0.5, 0.0, 0.3998], ["Ga", 0.6667, 0.3333, 0.3998], ["Ga", 0.8333, 0.6667, 0.3998], ["Ga", 0.8333, 0.1667, 0.3998], ["N", 0.1667, 0.6667, 0.3854], ["N", 0.3333, 1.0, 0.3854], ["N", 0.1667, 0.1667, 0.3854], ["N", 0.3333, 0.5, 0.3854], ["N", 0.5, 0.8333, 0.3854], ["N", 0.5, 0.3333, 0.3854], ["N", 0.6667, 0.6667, 0.3854], ["N", 0.8333, 1.0, 0.3854], ["N", 0.6667, 0.1667, 0.3854], ["N", 0.8333, 0.5, 0.3854], ["N", 0.0, 0.8333, 0.3854], ["N", 1.0, 0.3333, 0.3854], ["H", 0.3333, 1.0, 0.3623], ["H", 0.1667, 0.1667, 0.3623], ["H", 0.3333, 0.5, 0.3623], ["H", 0.5, 0.8333, 0.3623], ["H", 0.6667, 0.6667, 0.3623], ["H", 0.6667, 0.1667, 0.3623], ["H", 0.8333, 0.5, 0.3623], ["H", 0.0, 0.8333, 0.3623], ["H", 1.0, 0.3333, 0.3623], ["Ga", 0.0054, 0.4975, 0.997], ["Ga", 0.1671, 0.8376, 0.996], ["Ga", 0.0001, 0.9986, 0.0021], ["Ga", 0.166, 0.3277, 0.0029], ["Ga", 0.3415, 0.6669, 0.0027], ["Ga", 0.3418, 0.1729, 0.9998], ["Ga", 0.5077, 0.5025, 0.0019], ["Ga", 0.674, 0.8318, 0.9993], ["Ga", 0.5037, 0.9959, 0.9997], ["Ga", 0.6665, 0.3235, 0.9983], ["Ga", 0.8308, 0.6532, 0.9984], ["Ga", 0.8391, 0.1678, 0.0016], ["N", 0.1713, 0.6716, 0.012], ["N", 0.3357, 0.0006, 0.0122], ["N", 0.1703, 0.1614, 0.0153], ["N", 0.3355, 0.4957, 0.015], ["N", 0.5088, 0.8337, 0.0154], ["N", 0.5074, 0.335, 0.0151], ["N", 0.6755, 0.6685, 0.0154], ["N", 0.8349, 0.9993, 0.0151], ["N", 0.6686, 0.1613, 0.0144], ["N", 0.8345, 0.4906, 0.0137], ["N", 0.998, 0.8268, 0.0124], ["N", 0.0043, 0.3349, 0.0158], ["Ga", 0.1662, 0.6673, 0.0576], ["Ga", 0.3332, 0.9997, 0.0577], ["Ga", 0.1675, 0.1659, 0.0593], ["Ga", 0.3338, 0.4994, 0.0593], ["Ga", 0.5021, 0.8342, 0.0591], ["Ga", 0.5016, 0.3336, 0.0589], ["Ga", 0.6687, 0.6677, 0.059], ["Ga", 0.8328, 0.9996, 0.0591], ["Ga", 0.6668, 0.1664, 0.0587], ["Ga", 0.8332, 0.4982, 0.0579], ["Ga", 0.9995, 0.8314, 0.0579], ["Ga", 0.0003, 0.3344, 0.0593], ["N", 0.0, 0.5, 0.0733], ["N", 0.1667, 0.8333, 0.0733], ["N", 0.0, 0.0, 0.0733], ["N", 0.1667, 0.3333, 0.0733], ["N", 0.3333, 0.6667, 0.0733], ["N", 0.3333, 0.1667, 0.0733], ["N", 0.5, 0.5, 0.0733], ["N", 0.6667, 0.8333, 0.0733], ["N", 0.5, 0.0, 0.0733], ["N", 0.6667, 0.3333, 0.0733], ["N", 0.8333, 0.6667, 0.0733], ["N", 0.8333, 0.1667, 0.0733], ["Ga", 0.0, 0.5, 0.1175], ["Ga", 0.1667, 0.8333, 0.1175], ["Ga", 0.0, 0.0, 0.1175], ["Ga", 0.1667, 0.3333, 0.1175], ["Ga", 0.3333, 0.6667, 0.1175], ["Ga", 0.3333, 0.1667, 0.1175], ["Ga", 0.5, 0.5, 0.1175], ["Ga", 0.6667, 0.8333, 0.1175], ["Ga", 0.5, 0.0, 0.1175], ["Ga", 0.6667, 0.3333, 0.1175], ["Ga", 0.8333, 0.6667, 0.1175], ["Ga", 0.8333, 0.1667, 0.1175], ["N", 0.1667, 0.6667, 0.132], ["N", 0.3333, 1.0, 0.132], ["N", 0.1667, 0.1667, 0.132], ["N", 0.3333, 0.5, 0.132], ["N", 0.5, 0.8333, 0.132], ["N", 0.5, 0.3333, 0.132], ["N", 0.6667, 0.6667, 0.132], ["N", 0.8333, 1.0, 0.132], ["N", 0.6667, 0.1667, 0.132], ["N", 0.8333, 0.5, 0.132], ["N", 0.0, 0.8333, 0.132], ["N", 1.0, 0.3333, 0.132], ["Ga", 0.1667, 0.6667, 0.1763], ["Ga", 0.3333, 1.0, 0.1763], ["Ga", 0.1667, 0.1667, 0.1763], ["Ga", 0.3333, 0.5, 0.1763], ["Ga", 0.5, 0.8333, 0.1763], ["Ga", 0.5, 0.3333, 0.1763], ["Ga", 0.6667, 0.6667, 0.1763], ["Ga", 0.8333, 1.0, 0.1763], ["Ga", 0.6667, 0.1667, 0.1763], ["Ga", 0.8333, 0.5, 0.1763], ["Ga", 0.0, 0.8333, 0.1763], ["Ga", 1.0, 0.3333, 0.1763], ["N", 0.0, 0.5, 0.1908], ["N", 0.1667, 0.8333, 0.1908], ["N", 0.0, 0.0, 0.1908], ["N", 0.1667, 0.3333, 0.1908], ["N", 0.3333, 0.6667, 0.1908], ["N", 0.3333, 0.1667, 0.1908], ["N", 0.5, 0.5, 0.1908], ["N", 0.6667, 0.8333, 0.1908], ["N", 0.5, 0.0, 0.1908], ["N", 0.6667, 0.3333, 0.1908], ["N", 0.8333, 0.6667, 0.1908], ["N", 0.8333, 0.1667, 0.1908], ["Ga", 0.0, 0.5, 0.2351], ["Ga", 0.1667, 0.8333, 0.2351], ["Ga", 0.0, 0.0, 0.2351], ["Ga", 0.1667, 0.3333, 0.2351], ["Ga", 0.3333, 0.6667, 0.2351], ["Ga", 0.3333, 0.1667, 0.2351], ["Ga", 0.5, 0.5, 0.2351], ["Ga", 0.6667, 0.8333, 0.2351], ["Ga", 0.5, 0.0, 0.2351], ["Ga", 0.6667, 0.3333, 0.2351], ["Ga", 0.8333, 0.6667, 0.2351], ["Ga", 0.8333, 0.1667, 0.2351], ["N", 0.1667, 0.6667, 0.2496], ["N", 0.3333, 1.0, 0.2496], ["N", 0.1667, 0.1667, 0.2496], ["N", 0.3333, 0.5, 0.2496], ["N", 0.5, 0.8333, 0.2496], ["N", 0.5, 0.3333, 0.2496], ["N", 0.6667, 0.6667, 0.2496], ["N", 0.8333, 1.0, 0.2496], ["N", 0.6667, 0.1667, 0.2496], ["N", 0.8333, 0.5, 0.2496], ["N", 0.0, 0.8333, 0.2496], ["N", 1.0, 0.3333, 0.2496], ["H", 0.3333, 1.0, 0.2727], ["H", 0.1667, 0.1667, 0.2727], ["H", 0.3333, 0.5, 0.2727], ["H", 0.5, 0.8333, 0.2727], ["H", 0.6667, 0.6667, 0.2727], ["H", 0.6667, 0.1667, 0.2727], ["H", 0.8333, 0.5, 0.2727], ["H", 0.0, 0.8333, 0.2727], ["H", 1.0, 0.3333, 0.2727], ["O", 0.8382, 0.1478, 0.6738], ["O", 0.8661, 0.1835, 0.9598], ["N", 0.8144, 0.6511, 0.6793], ["O", 0.8547, 0.408, 0.7691], ["Be", 0.9428, 0.3504, 0.7493], ["Be", 0.1533, 0.3983, 0.8583], ["Be", 0.632, 0.3055, 0.8311], ["N", 0.2297, 0.4992, 0.8265], ["Be", 0.826, 0.8589, 0.7857], ["Be", 0.1227, 0.9759, 0.6854], ["Be", 0.0968, 0.7905, 0.8523], ["Be", 0.3106, 0.427, 0.8014], ["O", 0.4625, 0.465, 0.8656], ["Lu", 0.8948, 0.5945, 0.797], ["Lu", 0.7959, 0.9264, 0.8771], ["Be", 0.7701, 0.394, 0.7408], ["N", 0.4515, 0.1356, 0.8947], ["O", 0.6596, 0.9603, 0.837], ["Be", 0.2715, 0.2814, 0.946], ["N", 0.1559, 0.8732, 0.8908], ["O", 0.0996, 0.4577, 0.7337], ["O", 0.1264, 0.9384, 0.7263], ["Be", 0.3752, 0.2107, 0.8054], ["Be", 0.0673, 0.955, 0.938], ["Be", 0.8138, 0.0722, 0.7608], ["Be", 0.9377, 0.2518, 0.8908], ["O", 0.3951, 0.3172, 0.72], ["Be", 0.155, 0.6194, 0.7536], ["O", 0.2951, 0.3583, 0.916], ["N", 0.3159, 0.7763, 0.9137], ["Be", 0.735, 0.7311, 0.6924], ["N", 0.712, 0.3471, 0.8669], ["O", 0.1498, 0.295, 0.9613], ["Be", 0.8215, 0.4071, 0.8947], ["N", 0.9185, 0.8525, 0.9132], ["Be", 0.5313, 0.3157, 0.7318], ["Be", 0.6178, 0.558, 0.8034], ["Be", 0.8405, 0.8727, 0.9429], ["Lu", 0.7353, 0.5654, 0.8667], ["N", 0.4762, 0.6312, 0.9108], ["Be", 0.3965, 0.6907, 0.7024], ["N", 0.1208, 0.8064, 0.6775], ["Be", 0.9203, 0.5602, 0.9395], ["O", 0.6763, 0.722, 0.8633], ["Be", 0.0886, 0.2663, 0.7581], ["O", 0.6733, 0.4669, 0.8185], ["N", 0.675, 0.4581, 0.7319], ["O", 0.9311, 0.7157, 0.8428], ["Lu", 0.0367, 0.1527, 0.8264], ["O", 0.3612, 0.1862, 0.7703], ["Be", 0.0005, 0.8879, 0.8322], ["O", 0.173, 0.0893, 0.9129], ["Be", 0.9625, 0.66, 0.6821], ["O", 0.3603, 0.9324, 0.7642], ["O", 0.7022, 0.7302, 0.7276], ["Be", 0.5373, 0.6703, 0.9456], ["Lu", 0.2352, 0.52, 0.9278], ["Lu", 0.2934, 0.8421, 0.8072], ["Be", 0.9034, 0.327, 0.9441], ["Be", 0.0556, 0.0298, 0.7354], ["O", 0.1823, 0.2751, 0.8648], ["O", 0.9207, 0.6734, 0.75], ["N", 0.4836, 0.847, 0.7182], ["O", 0.692, 0.8159, 0.9566], ["O", 0.6221, 0.2641, 0.9575], ["O", 0.8304, 0.3059, 0.7198], ["Be", 0.4427, 0.0898, 0.8581], ["Be", 0.9916, 0.8241, 0.7447], ["O", 0.9487, 0.4421, 0.8227], ["O", 0.8346, 0.2886, 0.9116], ["Be", 0.5713, 0.3027, 0.8904], ["O", 0.1345, 0.3378, 0.6801], ["O", 0.4661, 0.1862, 0.8297], ["N", 0.1252, 0.1883, 0.7325], ["O", 0.1159, 0.6388, 0.7888], ["Be", 0.6804, 0.487, 0.6906], ["Be", 0.6202, 0.8955, 0.8049], ["O", 0.6996, 0.8486, 0.6777], ["N", 0.0015, 0.5197, 0.6799], ["N", 0.892, 0.1986, 0.8553], ["Be", 0.7502, 0.1188, 0.836], ["Lu", 0.6075, 0.1011, 0.9223], ["Be", 0.3328, 0.3463, 0.8504], ["Be", 0.3973, 0.0804, 0.7538], ["Be", 0.6604, 0.5314, 0.9424], ["Be", 0.8103, 0.1641, 0.7067], ["Be", 0.1046, 0.5232, 0.8127], ["O", 0.0092, 0.9929, 0.8604], ["O", 0.8135, 0.5998, 0.9565], ["Be", 0.9779, 0.7488, 0.9029], ["N", 0.7132, 0.912, 0.7757], ["O", 0.1703, 0.6967, 0.8562], ["O", 0.5435, 0.5413, 0.9615], ["Be", 0.1637, 0.8372, 0.7122], ["O", 0.734, 0.6751, 0.7833], ["O", 0.3882, 0.6807, 0.9618], ["O", 0.3921, 0.5585, 0.7189], ["Be", 0.8411, 0.3932, 0.6892], ["Be", 0.0592, 0.9624, 0.8906], ["Be", 0.0982, 0.1919, 0.6961], ["O", 0.4634, 0.7828, 0.8037], ["O", 0.1928, 0.7294, 0.7256], ["Be", 0.862, 0.3105, 0.7953], ["Be", 0.4572, 0.7617, 0.9], ["O", 0.1491, 0.8681, 0.9528], ["Be", 0.9958, 0.1671, 0.9471], ["O", 0.5368, 0.0463, 0.675], ["Be", 0.7531, 0.6222, 0.7456], ["O", 0.2956, 0.2861, 0.8171], ["O", 0.1528, 0.901, 0.8252], ["Be", 0.1645, 0.6767, 0.6878], ["N", 0.4803, 0.1412, 0.7206], ["Be", 0.5127, 0.2957, 0.9416], ["Be", 0.4075, 0.6403, 0.8222], ["Be", 0.4534, 0.4619, 0.904], ["Be", 0.6403, 0.9036, 0.706], ["Be", 0.0894, 0.4397, 0.6957], ["Be", 0.0632, 0.5805, 0.8827], ["N", 0.6865, 0.3453, 0.6763], ["N", 0.128, 0.4807, 0.8843], ["N", 0.9384, 0.2276, 0.775], ["O", 0.2542, 0.3848, 0.7673], ["Be", 0.2646, 0.5034, 0.7438], ["O", 0.2788, 0.1097, 0.6762], ["Be", 0.5243, 0.8913, 0.8587], ["Be", 0.517, 0.6323, 0.8738], ["N", 0.7872, 0.0246, 0.7226], ["Be", 0.581, 0.1934, 0.6888], ["O", 0.4746, 0.5563, 0.8023], ["O", 0.2907, 0.6575, 0.6766], ["O", 0.5357, 0.5004, 0.6778], ["Be", 0.1598, 0.2268, 0.8996], ["N", 0.9282, 0.581, 0.9007], ["Be", 0.2494, 0.605, 0.8585], ["O", 0.425, 0.7056, 0.8589], ["Be", 0.4856, 0.9921, 0.7071], ["O", 0.5937, 0.9233, 0.8935], ["O", 0.7254, 0.2257, 0.8171], ["N", 0.0082, 0.029, 0.6797], ["O", 0.9807, 0.0066, 0.9593], ["N", 0.5835, 0.4226, 0.9144], ["Be", 0.3664, 0.1766, 0.7036], ["N", 0.0034, 0.4871, 0.9545], ["O", 0.0048, 0.1858, 0.9113], ["Lu", 0.5298, 0.7061, 0.7616], ["Be", 0.2841, 0.0516, 0.901], ["Be", 0.2832, 0.2631, 0.7487], ["O", 0.4043, 0.9319, 0.8538], ["O", 0.3124, 0.6542, 0.7587], ["Be", 0.8383, 0.3245, 0.845], ["Be", 0.2052, 0.8265, 0.9237], ["O", 0.9286, 0.915, 0.7531], ["Be", 0.4348, 0.4595, 0.704], ["Be", 0.8556, 0.0162, 0.6869], ["Be", 0.3998, 0.8132, 0.9457], ["O", 0.9308, 0.9419, 0.8102], ["Be", 0.7821, 0.8909, 0.7409], ["Be", 0.3546, 0.8094, 0.7429], ["O", 0.491, 0.9618, 0.9581], ["Be", 0.2817, 0.832, 0.8795], ["O", 0.3666, 0.2316, 0.9592]]}, "structure_after_r2scan": {"lattice_angstrom": [[9.567, 5.524, 0.0], [-9.567, 5.524, 0.0], [0.0, 0.0, 44.19]], "sites_fractional": [["Ga", 0.9962, 0.5035, 0.6352], ["Ga", 0.1591, 0.8326, 0.6351], ["Ga", 0.9969, 0.0057, 0.6364], ["Ga", 0.1591, 0.3354, 0.6371], ["Ga", 0.3265, 0.6671, 0.6348], ["Ga", 0.3243, 0.1621, 0.635], ["Ga", 0.5002, 0.4989, 0.6361], ["Ga", 0.6667, 0.836, 0.6343], ["Ga", 0.5012, 0.0061, 0.6341], ["Ga", 0.6684, 0.3376, 0.6342], ["Ga", 0.8269, 0.6684, 0.6358], ["Ga", 0.83, 0.1682, 0.6328], ["N", 0.1631, 0.6683, 0.6198], ["N", 0.3294, 0.9981, 0.6208], ["N", 0.1641, 0.1727, 0.6208], ["N", 0.3312, 0.5003, 0.6228], ["N", 0.4973, 0.8345, 0.6221], ["N", 0.4939, 0.3297, 0.6212], ["N", 0.661, 0.6673, 0.6203], ["N", 0.8305, 0.0009, 0.6195], ["N", 0.6656, 0.1694, 0.6189], ["N", 0.833, 0.5056, 0.6194], ["N", 0.9949, 0.8375, 0.6205], ["N", 0.9976, 0.3376, 0.6205], ["Ga", 0.1656, 0.6668, 0.5761], ["Ga", 0.3325, 0.9994, 0.5764], ["Ga", 0.166, 0.1676, 0.5767], ["Ga", 0.333, 0.4993, 0.5772], ["Ga", 0.4999, 0.8335, 0.5766], ["Ga", 0.499, 0.3326, 0.5767], ["Ga", 0.6665, 0.6666, 0.5763], ["Ga", 0.8338, 0.9999, 0.5759], ["Ga", 0.6669, 0.1674, 0.5756], ["Ga", 0.8338, 0.5012, 0.5761], ["Ga", 0.9988, 0.8338, 0.5767], ["Ga", 0.0003, 0.3345, 0.5763], ["N", 0.0, 0.5, 0.5617], ["N", 0.1667, 0.8333, 0.5617], ["N", 0.0, 0.0, 0.5617], ["N", 0.1667, 0.3333, 0.5617], ["N", 0.3333, 0.6667, 0.5617], ["N", 0.3333, 0.1667, 0.5617], ["N", 0.5, 0.5, 0.5617], ["N", 0.6667, 0.8333, 0.5617], ["N", 0.5, 0.0, 0.5617], ["N", 0.6667, 0.3333, 0.5617], ["N", 0.8333, 0.6667, 0.5617], ["N", 0.8333, 0.1667, 0.5617], ["Ga", 0.0, 0.5, 0.5174], ["Ga", 0.1667, 0.8333, 0.5174], ["Ga", 0.0, 0.0, 0.5174], ["Ga", 0.1667, 0.3333, 0.5174], ["Ga", 0.3333, 0.6667, 0.5174], ["Ga", 0.3333, 0.1667, 0.5174], ["Ga", 0.5, 0.5, 0.5174], ["Ga", 0.6667, 0.8333, 0.5174], ["Ga", 0.5, 0.0, 0.5174], ["Ga", 0.6667, 0.3333, 0.5174], ["Ga", 0.8333, 0.6667, 0.5174], ["Ga", 0.8333, 0.1667, 0.5174], ["N", 0.1667, 0.6667, 0.5029], ["N", 0.3333, 1.0, 0.5029], ["N", 0.1667, 0.1667, 0.5029], ["N", 0.3333, 0.5, 0.5029], ["N", 0.5, 0.8333, 0.5029], ["N", 0.5, 0.3333, 0.5029], ["N", 0.6667, 0.6667, 0.5029], ["N", 0.8333, 1.0, 0.5029], ["N", 0.6667, 0.1667, 0.5029], ["N", 0.8333, 0.5, 0.5029], ["N", 0.0, 0.8333, 0.5029], ["N", 1.0, 0.3333, 0.5029], ["Ga", 0.1667, 0.6667, 0.4586], ["Ga", 0.3333, 1.0, 0.4586], ["Ga", 0.1667, 0.1667, 0.4586], ["Ga", 0.3333, 0.5, 0.4586], ["Ga", 0.5, 0.8333, 0.4586], ["Ga", 0.5, 0.3333, 0.4586], ["Ga", 0.6667, 0.6667, 0.4586], ["Ga", 0.8333, 1.0, 0.4586], ["Ga", 0.6667, 0.1667, 0.4586], ["Ga", 0.8333, 0.5, 0.4586], ["Ga", 0.0, 0.8333, 0.4586], ["Ga", 1.0, 0.3333, 0.4586], ["N", 0.0, 0.5, 0.4441], ["N", 0.1667, 0.8333, 0.4441], ["N", 0.0, 0.0, 0.4441], ["N", 0.1667, 0.3333, 0.4441], ["N", 0.3333, 0.6667, 0.4441], ["N", 0.3333, 0.1667, 0.4441], ["N", 0.5, 0.5, 0.4441], ["N", 0.6667, 0.8333, 0.4441], ["N", 0.5, 0.0, 0.4441], ["N", 0.6667, 0.3333, 0.4441], ["N", 0.8333, 0.6667, 0.4441], ["N", 0.8333, 0.1667, 0.4441], ["Ga", 0.0, 0.5, 0.3998], ["Ga", 0.1667, 0.8333, 0.3998], ["Ga", 0.0, 0.0, 0.3998], ["Ga", 0.1667, 0.3333, 0.3998], ["Ga", 0.3333, 0.6667, 0.3998], ["Ga", 0.3333, 0.1667, 0.3998], ["Ga", 0.5, 0.5, 0.3998], ["Ga", 0.6667, 0.8333, 0.3998], ["Ga", 0.5, 0.0, 0.3998], ["Ga", 0.6667, 0.3333, 0.3998], ["Ga", 0.8333, 0.6667, 0.3998], ["Ga", 0.8333, 0.1667, 0.3998], ["N", 0.1667, 0.6667, 0.3854], ["N", 0.3333, 1.0, 0.3854], ["N", 0.1667, 0.1667, 0.3854], ["N", 0.3333, 0.5, 0.3854], ["N", 0.5, 0.8333, 0.3854], ["N", 0.5, 0.3333, 0.3854], ["N", 0.6667, 0.6667, 0.3854], ["N", 0.8333, 1.0, 0.3854], ["N", 0.6667, 0.1667, 0.3854], ["N", 0.8333, 0.5, 0.3854], ["N", 0.0, 0.8333, 0.3854], ["N", 1.0, 0.3333, 0.3854], ["H", 0.3333, 1.0, 0.3623], ["H", 0.1667, 0.1667, 0.3623], ["H", 0.3333, 0.5, 0.3623], ["H", 0.5, 0.8333, 0.3623], ["H", 0.6667, 0.6667, 0.3623], ["H", 0.6667, 0.1667, 0.3623], ["H", 0.8333, 0.5, 0.3623], ["H", 0.0, 0.8333, 0.3623], ["H", 1.0, 0.3333, 0.3623], ["Ga", 0.0038, 0.497, 0.9969], ["Ga", 0.1667, 0.8386, 0.9959], ["Ga", 0.9995, 0.9986, 0.002], ["Ga", 0.1654, 0.3278, 0.0029], ["Ga", 0.3406, 0.6673, 0.0026], ["Ga", 0.3415, 0.1734, 0.9996], ["Ga", 0.5072, 0.5031, 0.0018], ["Ga", 0.6735, 0.8319, 0.9993], ["Ga", 0.5029, 0.9957, 0.9998], ["Ga", 0.6651, 0.323, 0.9982], ["Ga", 0.83, 0.6527, 0.9985], ["Ga", 0.8381, 0.1679, 0.0017], ["N", 0.1706, 0.672, 0.0121], ["N", 0.3354, 0.0011, 0.0123], ["N", 0.1699, 0.1615, 0.0152], ["N", 0.335, 0.4962, 0.015], ["N", 0.5084, 0.8336, 0.0154], ["N", 0.507, 0.3357, 0.0151], ["N", 0.6752, 0.6688, 0.0155], ["N", 0.8346, 0.9996, 0.0151], ["N", 0.6678, 0.1613, 0.0145], ["N", 0.8334, 0.4903, 0.0138], ["N", 0.9975, 0.8272, 0.0124], ["N", 0.0037, 0.3347, 0.0159], ["Ga", 0.1661, 0.6675, 0.0574], ["Ga", 0.3331, 0.9997, 0.0577], ["Ga", 0.1675, 0.1658, 0.0592], ["Ga", 0.3337, 0.4994, 0.0592], ["Ga", 0.5022, 0.8342, 0.059], ["Ga", 0.5016, 0.3338, 0.0588], ["Ga", 0.6687, 0.6678, 0.0589], ["Ga", 0.8326, 0.9996, 0.059], ["Ga", 0.6667, 0.1664, 0.0586], ["Ga", 0.833, 0.4981, 0.0578], ["Ga", 0.9994, 0.8313, 0.0578], ["Ga", 0.0002, 0.3344, 0.0592], ["N", 0.0, 0.5, 0.0733], ["N", 0.1667, 0.8333, 0.0733], ["N", 0.0, 0.0, 0.0733], ["N", 0.1667, 0.3333, 0.0733], ["N", 0.3333, 0.6667, 0.0733], ["N", 0.3333, 0.1667, 0.0733], ["N", 0.5, 0.5, 0.0733], ["N", 0.6667, 0.8333, 0.0733], ["N", 0.5, 0.0, 0.0733], ["N", 0.6667, 0.3333, 0.0733], ["N", 0.8333, 0.6667, 0.0733], ["N", 0.8333, 0.1667, 0.0733], ["Ga", 0.0, 0.5, 0.1175], ["Ga", 0.1667, 0.8333, 0.1175], ["Ga", 0.0, 0.0, 0.1175], ["Ga", 0.1667, 0.3333, 0.1175], ["Ga", 0.3333, 0.6667, 0.1175], ["Ga", 0.3333, 0.1667, 0.1175], ["Ga", 0.5, 0.5, 0.1175], ["Ga", 0.6667, 0.8333, 0.1175], ["Ga", 0.5, 0.0, 0.1175], ["Ga", 0.6667, 0.3333, 0.1175], ["Ga", 0.8333, 0.6667, 0.1175], ["Ga", 0.8333, 0.1667, 0.1175], ["N", 0.1667, 0.6667, 0.132], ["N", 0.3333, 1.0, 0.132], ["N", 0.1667, 0.1667, 0.132], ["N", 0.3333, 0.5, 0.132], ["N", 0.5, 0.8333, 0.132], ["N", 0.5, 0.3333, 0.132], ["N", 0.6667, 0.6667, 0.132], ["N", 0.8333, 1.0, 0.132], ["N", 0.6667, 0.1667, 0.132], ["N", 0.8333, 0.5, 0.132], ["N", 0.0, 0.8333, 0.132], ["N", 1.0, 0.3333, 0.132], ["Ga", 0.1667, 0.6667, 0.1763], ["Ga", 0.3333, 1.0, 0.1763], ["Ga", 0.1667, 0.1667, 0.1763], ["Ga", 0.3333, 0.5, 0.1763], ["Ga", 0.5, 0.8333, 0.1763], ["Ga", 0.5, 0.3333, 0.1763], ["Ga", 0.6667, 0.6667, 0.1763], ["Ga", 0.8333, 1.0, 0.1763], ["Ga", 0.6667, 0.1667, 0.1763], ["Ga", 0.8333, 0.5, 0.1763], ["Ga", 0.0, 0.8333, 0.1763], ["Ga", 1.0, 0.3333, 0.1763], ["N", 0.0, 0.5, 0.1908], ["N", 0.1667, 0.8333, 0.1908], ["N", 0.0, 0.0, 0.1908], ["N", 0.1667, 0.3333, 0.1908], ["N", 0.3333, 0.6667, 0.1908], ["N", 0.3333, 0.1667, 0.1908], ["N", 0.5, 0.5, 0.1908], ["N", 0.6667, 0.8333, 0.1908], ["N", 0.5, 0.0, 0.1908], ["N", 0.6667, 0.3333, 0.1908], ["N", 0.8333, 0.6667, 0.1908], ["N", 0.8333, 0.1667, 0.1908], ["Ga", 0.0, 0.5, 0.2351], ["Ga", 0.1667, 0.8333, 0.2351], ["Ga", 0.0, 0.0, 0.2351], ["Ga", 0.1667, 0.3333, 0.2351], ["Ga", 0.3333, 0.6667, 0.2351], ["Ga", 0.3333, 0.1667, 0.2351], ["Ga", 0.5, 0.5, 0.2351], ["Ga", 0.6667, 0.8333, 0.2351], ["Ga", 0.5, 0.0, 0.2351], ["Ga", 0.6667, 0.3333, 0.2351], ["Ga", 0.8333, 0.6667, 0.2351], ["Ga", 0.8333, 0.1667, 0.2351], ["N", 0.1667, 0.6667, 0.2496], ["N", 0.3333, 1.0, 0.2496], ["N", 0.1667, 0.1667, 0.2496], ["N", 0.3333, 0.5, 0.2496], ["N", 0.5, 0.8333, 0.2496], ["N", 0.5, 0.3333, 0.2496], ["N", 0.6667, 0.6667, 0.2496], ["N", 0.8333, 1.0, 0.2496], ["N", 0.6667, 0.1667, 0.2496], ["N", 0.8333, 0.5, 0.2496], ["N", 0.0, 0.8333, 0.2496], ["N", 1.0, 0.3333, 0.2496], ["H", 0.3333, 1.0, 0.2727], ["H", 0.1667, 0.1667, 0.2727], ["H", 0.3333, 0.5, 0.2727], ["H", 0.5, 0.8333, 0.2727], ["H", 0.6667, 0.6667, 0.2727], ["H", 0.6667, 0.1667, 0.2727], ["H", 0.8333, 0.5, 0.2727], ["H", 0.0, 0.8333, 0.2727], ["H", 1.0, 0.3333, 0.2727], ["O", 0.834, 0.1465, 0.6738], ["O", 0.8639, 0.1826, 0.96], ["N", 0.812, 0.6516, 0.6793], ["O", 0.8508, 0.4085, 0.7693], ["Be", 0.9381, 0.3506, 0.7495], ["Be", 0.1514, 0.3998, 0.8589], ["Be", 0.6298, 0.3064, 0.8314], ["N", 0.2273, 0.5003, 0.8267], ["Be", 0.8222, 0.8585, 0.7862], ["Be", 0.1204, 0.9768, 0.6861], ["Be", 0.0961, 0.7928, 0.8525], ["Be", 0.3072, 0.4278, 0.8019], ["O", 0.4589, 0.4643, 0.8661], ["Lu", 0.8914, 0.5952, 0.7973], ["Lu", 0.792, 0.9244, 0.8758], ["Be", 0.7655, 0.3933, 0.7411], ["N", 0.4487, 0.1368, 0.8946], ["O", 0.6571, 0.96, 0.8368], ["Be", 0.2698, 0.281, 0.9459], ["N", 0.1544, 0.8743, 0.8906], ["O", 0.0964, 0.4552, 0.7341], ["O", 0.1236, 0.9397, 0.7263], ["Be", 0.3725, 0.2122, 0.8057], ["Be", 0.0662, 0.9568, 0.938], ["Be", 0.8116, 0.0734, 0.7611], ["Be", 0.9289, 0.2453, 0.8911], ["O", 0.3921, 0.3189, 0.7204], ["Be", 0.153, 0.6201, 0.7542], ["O", 0.294, 0.3584, 0.9161], ["N", 0.3174, 0.781, 0.9134], ["Be", 0.7327, 0.7324, 0.6925], ["N", 0.7103, 0.3469, 0.8669], ["O", 0.1488, 0.2957, 0.9614], ["Be", 0.8195, 0.4071, 0.895], ["N", 0.9164, 0.8532, 0.913], ["Be", 0.5273, 0.3169, 0.7327], ["Be", 0.6155, 0.5584, 0.804], ["Be", 0.839, 0.8726, 0.9427], ["Lu", 0.7347, 0.567, 0.8671], ["N", 0.4769, 0.6325, 0.9108], ["Be", 0.3935, 0.6919, 0.7028], ["N", 0.1194, 0.8072, 0.6778], ["Be", 0.9181, 0.5599, 0.9396], ["O", 0.6718, 0.72, 0.8619], ["Be", 0.0855, 0.2714, 0.7575], ["O", 0.6716, 0.4675, 0.8187], ["N", 0.6716, 0.4591, 0.7319], ["O", 0.9305, 0.7174, 0.843], ["Lu", 0.0366, 0.1542, 0.8267], ["O", 0.3581, 0.1876, 0.7705], ["Be", 1.0, 0.8894, 0.8321], ["O", 0.1698, 0.0896, 0.9129], ["Be", 0.9599, 0.6605, 0.6825], ["O", 0.3572, 0.9327, 0.7643], ["O", 0.7016, 0.732, 0.7275], ["Be", 0.5366, 0.6704, 0.9455], ["Lu", 0.2306, 0.5155, 0.9283], ["Lu", 0.291, 0.8405, 0.8075], ["Be", 0.8995, 0.3251, 0.9442], ["Be", 0.0556, 0.032, 0.7371], ["O", 0.1791, 0.2759, 0.8651], ["O", 0.9185, 0.6748, 0.75], ["N", 0.4808, 0.8481, 0.7183], ["O", 0.6909, 0.8162, 0.9567], ["O", 0.6193, 0.2634, 0.9576], ["O", 0.827, 0.3055, 0.7198], ["Be", 0.4403, 0.091, 0.858], ["Be", 0.9873, 0.8248, 0.7444], ["O", 0.9452, 0.4409, 0.8229], ["O", 0.8307, 0.2871, 0.9117], ["Be", 0.5701, 0.3041, 0.8902], ["O", 0.1316, 0.3375, 0.6801], ["O", 0.464, 0.188, 0.8298], ["N", 0.1225, 0.1894, 0.7326], ["O", 0.1124, 0.6379, 0.7889], ["Be", 0.6772, 0.487, 0.6909], ["Be", 0.6171, 0.8958, 0.8048], ["O", 0.697, 0.8488, 0.6776], ["N", 0.9995, 0.5194, 0.6802], ["N", 0.8873, 0.1973, 0.8556], ["Be", 0.7477, 0.1184, 0.8355], ["Lu", 0.6017, 0.0982, 0.9218], ["Be", 0.3296, 0.3461, 0.8508], ["Be", 0.3946, 0.0814, 0.7543], ["Be", 0.6589, 0.5314, 0.9426], ["Be", 0.8072, 0.1635, 0.7068], ["Be", 0.101, 0.5232, 0.8131], ["O", 0.0094, 0.9946, 0.8605], ["O", 0.812, 0.5998, 0.9567], ["Be", 0.9767, 0.7496, 0.903], ["N", 0.7099, 0.9122, 0.7755], ["O", 0.1696, 0.6988, 0.8563], ["O", 0.5417, 0.5416, 0.9614], ["Be", 0.1606, 0.8369, 0.7128], ["O", 0.7306, 0.6754, 0.7834], ["O", 0.3841, 0.6801, 0.9617], ["O", 0.3889, 0.5593, 0.719], ["Be", 0.8382, 0.3928, 0.6894], ["Be", 0.0567, 0.9624, 0.8907], ["Be", 0.0957, 0.1917, 0.6963], ["O", 0.4609, 0.7826, 0.8038], ["O", 0.189, 0.7277, 0.7256], ["Be", 0.8592, 0.3115, 0.7955], ["Be", 0.4556, 0.7617, 0.9], ["O", 0.1484, 0.8706, 0.9527], ["Be", 0.9939, 0.1673, 0.9474], ["O", 0.5304, 0.0476, 0.6752], ["Be", 0.751, 0.6238, 0.7456], ["O", 0.2926, 0.2869, 0.8175], ["O", 0.1514, 0.9022, 0.8251], ["Be", 0.1625, 0.6773, 0.6881], ["N", 0.4784, 0.1433, 0.7212], ["Be", 0.5112, 0.296, 0.9415], ["Be", 0.4052, 0.6411, 0.8226], ["Be", 0.4529, 0.4625, 0.9043], ["Be", 0.6371, 0.9039, 0.7062], ["Be", 0.0859, 0.438, 0.6963], ["Be", 0.0633, 0.583, 0.8832], ["N", 0.6838, 0.3456, 0.6764], ["N", 0.1312, 0.4861, 0.8847], ["N", 0.9356, 0.2296, 0.7749], ["O", 0.2527, 0.3867, 0.7675], ["Be", 0.2633, 0.5049, 0.7441], ["O", 0.2769, 0.1123, 0.6765], ["Be", 0.5223, 0.8915, 0.8586], ["Be", 0.5139, 0.6315, 0.8736], ["N", 0.785, 0.0244, 0.7227], ["Be", 0.5769, 0.1945, 0.6893], ["O", 0.4721, 0.5564, 0.8026], ["O", 0.2893, 0.6598, 0.6766], ["O", 0.532, 0.5008, 0.6778], ["Be", 0.1569, 0.2272, 0.8998], ["N", 0.9268, 0.5817, 0.9009], ["Be", 0.248, 0.6066, 0.8587], ["O", 0.4228, 0.7064, 0.8592], ["Be", 0.4831, 0.9937, 0.7076], ["O", 0.5935, 0.9239, 0.8933], ["O", 0.722, 0.225, 0.8169], ["N", 0.0051, 0.0284, 0.6797], ["O", 0.9793, 0.0067, 0.9594], ["N", 0.5838, 0.4234, 0.9146], ["Be", 0.3639, 0.1782, 0.7041], ["N", 0.0003, 0.4853, 0.9545], ["O", 0.0032, 0.1877, 0.9118], ["Lu", 0.5276, 0.7036, 0.7622], ["Be", 0.2817, 0.0541, 0.9007], ["Be", 0.2806, 0.2656, 0.749], ["O", 0.4037, 0.9338, 0.8538], ["O", 0.3101, 0.6552, 0.7588], ["Be", 0.8334, 0.323, 0.8453], ["Be", 0.2059, 0.8302, 0.9236], ["O", 0.9264, 0.9158, 0.7536], ["Be", 0.4317, 0.4605, 0.7042], ["Be", 0.8526, 0.0156, 0.6869], ["Be", 0.3967, 0.8125, 0.9458], ["O", 0.9269, 0.9422, 0.8106], ["Be", 0.7804, 0.8918, 0.7413], ["Be", 0.3526, 0.8099, 0.7432], ["O", 0.4894, 0.9605, 0.9584], ["Be", 0.2813, 0.8342, 0.8794], ["O", 0.3647, 0.2313, 0.959]]}, "definitions": "The barrier for holes is the channel's valence edge less the insulator's, and that for electrons is the insulator's conduction edge less the channel's. By our own rule, the glass's valence edge passes over one filled level for every 20 anions, which in oxides usually puts it 0.2 to 0.7 eV under the highest, and with nitrogen can put it further. Its conduction edge passes over up to as many empty levels that are spread over fewer than ten atoms.", "run_times": ["r²SCAN and HSE06 on the channel's crystal (4 atoms): 11 s on 16 vCPUs (Intel Xeon).", "melt, quench and vibrations of the glass with PET-MAD, 6 runs (153 atoms): 3,536 to 4,282 s each on 4 vCPUs (AMD EPYC).", "r²SCAN relaxation of the glass in the DFT code, 6 runs (153 atoms): 124 to 313 s each on 16 vCPUs (AMD EPYC, Intel Xeon).", "levels of the glass in the DFT code, once with HSE06 and twice with dielectric-dependent PBE0, 6 runs (153 atoms): 223 to 587 s each on 16 vCPUs (AMD EPYC).", "melt and quench of the insulator on the channel with PET-MAD, 10 runs (329 atoms): 925 to 2,318 s each on 16 vCPUs (AMD EPYC, Intel Xeon).", "r²SCAN relaxation of the stack in the DFT code, 10 runs (419 atoms): 372 to 817 s each on 16 vCPUs (AMD EPYC)."]}